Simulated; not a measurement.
{"formula": "Mg2SnGeN4", "space_group": "Pmn2_1", "property": "band gap under pressure", "method": {"name": "r²SCAN, from cells of slightly less and more volume with the shape and atoms relaxed, at 0 K", "program": "dft", "known_error": "In our tests of r²SCAN on nine mostly stiff crystals without moments, the gap's dE/d ln V was on average 1.0 eV from the measured one and its dE/dP 7 meV per GPa, though a soft crystal's error per GPa can be many times that."}, "notes": ["The slopes leave out spin–orbit coupling, which can change them.", "The remaining notes are on the crystal's structure and ground state.", "The gap in r²SCAN is typically 20 to 30% too narrow, by our tests."], "structure": {"cell": {"a": 6.532, "b": 5.856, "c": 5.329}, "sites": [["Mg", "4b", 0.249, 0.1658, 0], ["Sn", "2a", 0, 0.3462, 0.4962], ["Ge", "2a", 0, 0.6665, 0.9935], ["N", "2a", 0, 0.364, 0.1066], ["N", "2a", 0, 0.6693, 0.6445], ["N", "4b", 0.2337, 0.824, 0.1063]], "relaxed_in": "r²SCAN", "starting_structure": "a calculated one from the Alexandria database"}, "values": {"gap_slope_with_pressure_meV_per_GPa": 39.9, "gap_slope_with_log_volume_eV": -5.9, "least_direct_gap_slope_with_log_volume_eV": -5.9, "hydrostatic_bulk_modulus_GPa": 148}, "ground_state": {"method": "r²SCAN", "program": "dft", "energy_above_hull_meV_per_atom": 19, "band_gap_eV": 1.95, "band_gap_with_spin_orbit_eV": 1.95, "magnetic_order": "none"}, "notes_on_the_results": {"notes": ["With 2% less and more volume (steps of 0.02 in ln V), and the shape and atoms relaxed, the pressure changes by +3.08 and −2.83 GPa, which is a bulk modulus of 148 GPa. Each 1% of volume changes a by 0.31%, b by 0.34% and c by 0.35%.", "The r²SCAN gap changes by +119 meV when squeezed and by −117 meV when stretched, so dE/d ln V is −5.90 eV and dE/dP is 39.9 meV per GPa.", "The gap stays direct, so the least direct gap has nearly the same slope."]}, "run_times": {"this_property": ["r²SCAN relaxation in a fixed cell, 6 runs (16 atoms, 200 k-points): from 12 s (2 steps) to 31 s (5 steps) on 16 vCPUs (AMD EPYC), summing to 1.9 min.", "r²SCAN single point with band energies, 3 runs (16 atoms, 48 k-points, bands at 42 k-points): 22 to 23 s each on 4 vCPUs (AMD EPYC), summing to 67 s.", "Together these used 35 vCPU-minutes."]}}